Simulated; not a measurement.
{"formula": "BiVO4", "space_group": "I4_1/amd", "property": "point defect", "of": {"defect": "Pb on Bi's site"}, "method": {"name": "HSE06 supercell at one k-point, with the atoms held where r²SCAN left them after a search in PBEsol, and corrected for its size", "program": "VASP 6.6.1, with our DFT code for the band gap and the permittivities, and pydefect 0.10.1 for the correction", "known_error": "Only two deep acceptors' levels were checked, which were 0.06 and 0.13 eV deeper than measured."}, "notes": ["Charges from +1 to −1 were calculated, in a supercell of 48 atoms whose images lie 9.7 Å apart. There, at one mean-value k-point, away from Γ, VASP relaxed nine defect structures with PBEsol, and then, with r²SCAN, the best at each charge that the defect held. A relaxation stops, often at its first step in the second functional, once it is predicted to gain under 4 meV more in the first or 8 meV in the second, and that gain is counted. One that runs out of steps may have up to 50 meV left. The size correction (after Kumagai and Oba) uses a static permittivity of 49 to 52 by axis.", "Spin–orbit coupling is left out, and could move a level in the 6p shell of Pb by half an eV or more, though hardly one in its 6s shell.", "Only the nearest neighbours are listed, so longer bonds may be left out.", "In such a compound of Bi and V, HSE06's gap may be too wide as well as too narrow, and the levels' depths err with it.", "The remaining notes are on the crystal's structure and ground state.", "With spin–orbit coupling a gap in r²SCAN is usually too narrow, so it needn't be nearer the real one than the gap without."], "caution": "Some of these results are doubtful; see the notes after them.", "structure": {"origin_choice": 2, "cell": {"a": 7.303, "c": 6.441}, "sites": [["Bi", "4a", 0, 0.75, 0.125], ["V", "4b", 0, 0.25, 0.375], ["O", "16h", 0, 0.0689, 0.2059]], "relaxed_in": "r²SCAN", "starting_structure": "a measured one from the Crystallography Open Database"}, "values": {"host_band_gap_eV": 3.74, "stable_charges": [1, -1], "transition_levels": [{"charges": "+1/-1", "above_valence_band_eV": 0.97, "below_conduction_band_eV": 2.78}]}, "ground_state": {"method": "r²SCAN", "program": "our DFT code", "energy_above_hull_meV_per_atom": 0, "magnetic_order": "none"}, "notes_on_the_results": {"notes": ["VASP then ran HSE06 on four of the defect's structures and on the perfect cell, with the atoms held. Those are the states that were stable in r²SCAN or might become so, and the hybrid hasn't tested any other charge. The valence-band top is the perfect cell's highest level, moved by r²SCAN's step from its k-point to the true top, and the gap of 3.7 eV is HSE06's by our DFT code. These values leave out spin–orbit coupling, which narrows the ground state's gap by 0.20 eV.", "As the Fermi level rises through the gap, the defect's charge goes from +1 to −1. (+1/−1) lies 0.97 eV above the valence-band top and 2.78 eV below the conduction-band bottom. It takes more than one electron at once (negative U), and there the charge 0 lies 0.16 eV higher.", "Counting from the valence-band top, the study from r²SCAN's energies, in the same gap, has (+1/−1) at 1.00 eV.", "At a charge of −1, it has 8 O at 2.46 to 2.60 Å, where Bi had 8 O at 2.39 to 2.51 Å. At a charge of +1, it has 8 O at 2.23 to 2.55 Å, where Bi had 8 O at 2.39 to 2.51 Å.", "Another form of this crystal is 1 meV per atom lower, so this one may be unstable to a distortion that this supercell can't hold.", "The remaining notes are on the crystal's structure and ground state.", "Without spin–orbit coupling, a wide gap in r²SCAN of an oxide of Bi is typically within about 10% of the measured edge of absorption."]}, "run_times": {"this_property": ["Our DFT code, r²SCAN single point (12 atoms, 4×4×4 k-mesh): 8 s on 4 vCPUs (AMD EPYC).", "Our DFT code, HSE06 single point with band energies (12 atoms, 4×4×4 k-mesh, bands at 3 k-points): 38 s on 16 vCPUs (AMD EPYC).", "Our DFT code, r²SCAN single point with band energies (12 atoms, 5×5×5 k-mesh, bands at 4 k-points): 7 s on 4 vCPUs (AMD EPYC).", "Our DFT code, r²SCAN DFPT Γ-point phonons, permittivity and Born charges with their ground state (12 atoms, 5×5×5 k-mesh, further k-points of its own for the field's response): 34 s on 16 vCPUs (AMD EPYC).", "pydefect, finite-size charge corrections, 14 runs: 2 to 3 s each on 4 vCPUs, summing to 32 s.", "Its runs, timed or not, include those on the perfect crystal, and the semilocal search for the defect's structures."]}}